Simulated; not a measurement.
{"fragment": "CH", "formula": "CH", "covered_by": "O*, 8 in the cell, or 7.9 a nm²", "face": "Rh(111)", "about": "Part of a network of reactions for the thermal atomic layer deposition of Rh on itself. The slab was cut from the crystal at rev-vdW-DF2's lattice (a = 3.811 Å), and is 6.6 Å thick, with its lowest 50% of atoms held. In rev-vdW-DF2's tests of this slab with Cl, CO and an adatom, a finer k-mesh than the energies' moved an energy of adsorption by up to 0.01 eV (0.6%), a wider cell (where the site was the same) by 0.04 eV (2.1%), and more held layers by 0.06 eV (3.0%), where the percentages are of those energies' mean size. The clean slab has no moment in rev-vdW-DF2, but r²SCAN+rVV10 has a magnetic state that is 3 meV an atom lower, which isn't used.", "method": "Plane-wave PAW DFT in our DFT code. rev-vdW-DF2 made the structures and vibrations, from starts that learned potentials proposed, and r²SCAN+rVV10, optB88-vdW and RPBE are single points on those structures. optB88-vdW is close kin to rev-vdW-DF2, so their agreement shows little. RPBE has no dispersion, so it binds large fragments too weakly, to the slab and to each other. A star marks what is adsorbed. Energies are electronic, with no zero-point energy unless they say so. PET-MAD ran with D3 dispersion. The slab is Rh64, with its lowest 32 atoms held, in a cell of 1.01 nm² by 22.5 Å, with a dipole correction. Its k-mesh is 2×2 shifted for structures and 3×3 shifted for energies, which are extrapolated from a Gaussian smearing of 0.2 eV. Each energy had a search for lower electronic states. rev-vdW-DF2's also tested for a magnet, and the other methods have spin only where it found one. In a bond or a structure the slab's atoms are marked (s) and the layer's (l), and z is from the slab's highest atom under the layer alone. Atoms count as bonded within 1.22 times the sum of their covalent radii plus 0.1 Å, and hollows of different stacking aren't told apart. Wavenumbers are with the slab held still, so by the reduced mass the stretch of a bond to one of its atoms is too low, by up to about half where that atom is much the lighter. The layer is held still too, so the stretch of a heavy atom's bond to one of its light atoms can be several times too low. The layer's copies are spectators, and whatever the equation names is added to them. Every structure has that same count, which stay whole on the slab but are arranged anew, and its energy is taken against the layer alone, as its own search arranged it, which needn't be the lowest way. What is added can squeeze the spectators into the rest of a small cell, which can cost more than on a wide face at this coverage. Only a metal atom that is added, bare or in a complex, may bond to spectators, and not if one of its ligands is their like. Any other bond to one counts as another species, and so as another step. Whether such a layer would form, or last at a process's temperature, isn't tested here.", "the_layer_alone_in_rev-vdW-DF2": {"copies_by_their_bonds": {"O to 3 Rh": 8}}, "known_errors": ["Against 9 binding energies of H, O and small molecules on Ru, Rh and Ir, derived from measurements, the mean absolute error was 0.33 eV (29% of the mean size) in rev-vdW-DF2, 0.49 (43%) in r²SCAN+rVV10, 0.33 (29%) in optB88-vdW and 0.29 (25%) in RPBE. In rev-vdW-DF2, all of them were too strong. RPBE's error is mostly that of NH₃ and two alkanes, which it binds too weakly or not at all. In rev-vdW-DF2, 7 differences between them of over 0.2 eV (0.61 on average) were 25% off, and 100% had the right sign. So rev-vdW-DF2 missed our pass mark (0.2 eV and 25%, with differences under 50% off and 85% right in sign). Trends between faces are barely tested. No measured case had a halogen, a precursor or a large ligand, or was on Mo or a compound.", "That check is of clean faces. Among spectators only two values were checked, water's binding among O on Ru and CO's barrier to burning among O on Rh (with 0.44 of a layer, against the measured 0.5), and the mean absolute error was 0.18 eV (20% of the mean size) in rev-vdW-DF2, 0.33 (37%) in r²SCAN+rVV10, 0.18 (21%) in optB88-vdW and 0.27 (30%) in RPBE. These are too few for a pass.", "A lower arrangement may exist. A fragment that is no step's reactant has seldom had such a start.", "Of 161 random states and tops on covered faces, a search twice as long from another seed found one lower by over 0.1 eV for 29 (18%), by 1.12 eV at most, and only a higher one for 25. It found one for 1 of the 2 that had none.", "In 14 random cases with no spin in the narrower cells, VASP's r²SCAN+rVV10 gave the saddles' heights over their two ends within 0.008 eV of this program's on average (1.0% of their mean size), and 0.04 eV at worst."], "search": "The learned potential PET-MAD relaxed 56 starts, and then 32 changes to the lowest. Some were set aside, as it bonded to a spectator (2 starts); a spectator rose out of contact with the slab (1 start). Another learned potential relaxed the lowest again. DFT relaxed 4 of the proposed structures.", "reaction": "CH4(g) → CH* + 1.5 H2(g)", "its_energy_eV": {"covered": {"rev-vdW-DF2": 1.44, "r²SCAN+rVV10": 1.46, "optB88-vdW": 1.51, "RPBE": 1.88, "range": "0.44 eV, 28% of their mean size (0.07 eV without RPBE)", "signs": "agree"}, "clean": {"rev-vdW-DF2": 0.59, "r²SCAN+rVV10": 0.6, "optB88-vdW": 0.66, "RPBE": 1.02}}, "rise_from_the_clean_face_eV": {"rev-vdW-DF2": 0.85, "r²SCAN+rVV10": 0.87, "optB88-vdW": 0.86, "RPBE": 0.86, "range": "0.02 eV, 2% of their mean size (0.02 eV without RPBE)", "signs": "agree"}, "in_rev-vdW-DF2": {"bonded": "C to 3 Rh", "bonded_on_the_clean_face": "C to 3 Rh", "bonds_to_the_slab_Å": {"C1–Rh(s)": [1.96, 1.96, 1.98]}, "own_bonds_Å": {"C1–H2": 1.1}, "bader_charge_e": -0.17, "bader_charges_e": {"C1": -0.3, "H2": 0.13}, "work_function_eV": {"the_layer_alone": 6.42, "with_it": 6.15}, "wavenumbers_cm-1": "428 438 639 780 782 3001", "to_the_nearest_spectators_Å": ["C1–O(l) 3.08", "C1–O(l) 3.11", "C1–O(l) 3.11"], "structure_Å": "C1 0.00 0.00 1.21; H2 0.00 0.01 2.31; Rh(s) -1.33 -0.75 -0.02; Rh(s) 1.32 -0.80 -0.03; Rh(s) 0.00 1.54 -0.01; O(l) -2.68 -1.50 1.23; O(l) 2.64 -1.64 1.23; O(l) -0.02 3.11 1.23"}, "run_times": ["a search for a fragment's layers with the learned potential PET-MAD (84 atoms): 712 s on 16 vCPUs (AMD EPYC).", "anneals by molecular dynamics, and relaxations with a learned potential, and not DFT (72 atoms): 113 s on one shared H100.", "relaxations with a learned potential, and not DFT, 2 runs (72 to 74 atoms): 1 s each on one shared H100.", "rev-vdW-DF2 relaxation of a slab in our DFT code, 9 runs (72 to 74 atoms): 29 to 164 s each on 16 vCPUs (AMD EPYC, Intel Xeon).", "rev-vdW-DF2 single point on a slab in our DFT code, with a search for lower electronic states, 3 runs (72 to 74 atoms): 22 to 287 s each on 16 vCPUs (AMD EPYC).", "a search for a fragment's poses with the learned potential PET-MAD (66 atoms): 58 s on 16 vCPUs (AMD EPYC).", "a search for a fragment's poses among spectators with the learned potential PET-MAD (74 atoms): 87 s on 16 vCPUs (AMD EPYC).", "r²SCAN+rVV10 single point on a slab in our DFT code, with a search for lower electronic states, 2 runs (72 to 74 atoms): 107 to 130 s each on 16 vCPUs (AMD EPYC).", "optB88-vdW single point on a slab in our DFT code, with a search for lower electronic states, 2 runs (72 to 74 atoms): 33 to 186 s each on 16 vCPUs (AMD EPYC, Intel Xeon).", "RPBE single point on a slab in our DFT code, with a search for lower electronic states, 2 runs (72 to 74 atoms): 30 to 58 s each on 16 vCPUs (AMD EPYC, Intel Xeon).", "rev-vdW-DF2 force constants of an adsorbate by finite differences in our DFT code (74 atoms): 217 s on 16 vCPUs (AMD EPYC)."]}